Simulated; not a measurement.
{"formula": "CaCr3O(PO4)3", "space_group": "P2_1/m", "property": "electric field gradients and quadrupole couplings", "method": {"name": "r²SCAN+U (U = 1 eV on Cr)", "program": "dft", "known_error": "In our tests on 74 crystals, none a known magnet or with a U, 83 quadrupole couplings lay typically 10% from the measured ones, but small ones can be far off, and in four salts with nearly degenerate d orbitals Fe's Mössbauer splittings were mostly 1.6 to 3 times too large."}, "notes": ["The gradients are for atoms at rest. Vzz is the tensor's principal value of largest size. A coupling is the size of eQVzz/h, for the isotope's tabulated quadrupole moment Q (Stone, IAEA, INDC(NDS)-0833, 2021). A site's number counts its element's sites in the structure's order.", "The remaining notes are on the crystal's structure and ground state.", "In our tests on oxides, the gap in r²SCAN with a U missed measured ones by 0.5 eV on average, and was about as often too wide as too narrow.", "r²SCAN+U can choose the wrong magnetic order, or give one to a crystal that really has none."], "caution": "Some of these results are doubtful; see the notes after them.", "values": {"sites": {"Ca": {"Vzz_1e21_V_per_m2": 1.53, "asymmetry": 0.98, "isotope": "43Ca", "quadrupole_coupling_size_MHz": 1.51, "highest_NQR_line_MHz": 0.29}, "Cr1": {"Vzz_1e21_V_per_m2": 6.05, "asymmetry": 0.82, "isotope": "53Cr", "quadrupole_coupling_size_MHz": 21.9, "highest_NQR_line_MHz": 12.2}, "Cr2": {"Vzz_1e21_V_per_m2": 2.1, "asymmetry": 0.93, "isotope": "53Cr", "quadrupole_coupling_size_MHz": 7.6, "highest_NQR_line_MHz": 4.32}, "Cr3": {"Vzz_1e21_V_per_m2": 7.66, "asymmetry": 0.26, "isotope": "53Cr", "quadrupole_coupling_size_MHz": 27.8, "highest_NQR_line_MHz": 14.1}, "P1": {"Vzz_1e21_V_per_m2": -1.13, "asymmetry": 0.11}, "P2": {"Vzz_1e21_V_per_m2": 2.81, "asymmetry": 0.4}, "P3": {"Vzz_1e21_V_per_m2": 1.76, "asymmetry": 0.82}, "O1": {"Vzz_1e21_V_per_m2": 10.7, "asymmetry": 0.41, "Vzz_axis": "at 17° to its shortest bond (to P)", "isotope": "17O", "quadrupole_coupling_size_MHz": 6.6, "highest_NQR_line_MHz": 1.92}, "O2": {"Vzz_1e21_V_per_m2": -8.35, "asymmetry": 0.11, "Vzz_axis": "at 78° to its shortest bond (to Cr)", "isotope": "17O", "quadrupole_coupling_size_MHz": 5.17, "highest_NQR_line_MHz": 1.55}, "O3": {"Vzz_1e21_V_per_m2": 9.71, "asymmetry": 0.52, "Vzz_axis": "towards a neighbouring P", "isotope": "17O", "quadrupole_coupling_size_MHz": 6.01, "highest_NQR_line_MHz": 1.72}, "O4": {"Vzz_1e21_V_per_m2": 8.05, "asymmetry": 0.84, "Vzz_axis": "at 14° to its shortest bond (to P)", "isotope": "17O", "quadrupole_coupling_size_MHz": 4.98, "highest_NQR_line_MHz": 1.35}, "O5": {"Vzz_1e21_V_per_m2": 8.3, "asymmetry": 0.95, "Vzz_axis": "towards a neighbouring P", "isotope": "17O", "quadrupole_coupling_size_MHz": 5.14, "highest_NQR_line_MHz": 1.37}, "O6": {"Vzz_1e21_V_per_m2": 10.5, "asymmetry": 0.09, "Vzz_axis": "towards a neighbouring P", "isotope": "17O", "quadrupole_coupling_size_MHz": 6.51, "highest_NQR_line_MHz": 1.95}, "O7": {"Vzz_1e21_V_per_m2": 8.37, "asymmetry": 0.97, "isotope": "17O", "quadrupole_coupling_size_MHz": 5.18, "highest_NQR_line_MHz": 1.38}, "O8": {"Vzz_1e21_V_per_m2": 9.11, "asymmetry": 0.65, "Vzz_axis": "towards a neighbouring P", "isotope": "17O", "quadrupole_coupling_size_MHz": 5.64, "highest_NQR_line_MHz": 1.58}, "O9": {"Vzz_1e21_V_per_m2": 8.85, "asymmetry": 0.5, "Vzz_axis": "towards a neighbouring P", "isotope": "17O", "quadrupole_coupling_size_MHz": 5.48, "highest_NQR_line_MHz": 1.57}, "O10": {"Vzz_1e21_V_per_m2": 9.34, "asymmetry": 0.53, "Vzz_axis": "towards a neighbouring P", "isotope": "17O", "quadrupole_coupling_size_MHz": 5.78, "highest_NQR_line_MHz": 1.65}}}, "structure": {"cell": {"a": 7.403, "b": 6.284, "c": 10.218, "beta": 100.57}, "sites": [["Ca", "2e", 0.333, 0.25, 0.8008], ["Cr", "2a", 0, 0, 0], ["Cr", "2e", 0.3595, 0.25, 0.1991], ["Cr", "2e", 0.7713, 0.25, 0.4394], ["P", "2e", 0.2095, 0.25, 0.4829], ["P", "2e", 0.6851, 0.25, 0.1114], ["P", "2e", 0.7397, 0.25, 0.7645], ["O", "2e", 0.0125, 0.25, 0.404], ["O", "2e", 0.1201, 0.25, 0.098], ["O", "2e", 0.3439, 0.25, 0.387], ["O", "2e", 0.4878, 0.25, 0.0327], ["O", "2e", 0.6442, 0.25, 0.2556], ["O", "2e", 0.8008, 0.25, 0.6314], ["O", "2e", 0.9182, 0.25, 0.8746], ["O", "4f", 0.2097, 0.5461, 0.9069], ["O", "4f", 0.248, 0.0599, 0.5805], ["O", "4f", 0.3807, 0.5613, 0.2111]], "relaxed_in": "r²SCAN+U (U = 1 eV on Cr)", "starting_structure": "a calculated one from the Materials Project"}, "ground_state": {"method": "r²SCAN+U", "program": "dft", "energy_above_hull_meV_per_atom": 21, "magnetic_order": "ferrimagnetic", "kind_of_order_is_decided_in_this_method": false}, "notes_on_the_results": {"notes": ["By Löwdin's projections, O1's p orbital along the axis of Vzz holds 1.52 electrons, and the two across it 1.78 each on average; O3's p orbital along the axis of Vzz holds 1.55 electrons, and the two across it 1.79 each on average; O6's p orbital along the axis of Vzz holds 1.55 electrons, and the two across it 1.80 each on average. These counts move charge from anions to cations, so they compare only between sites with like neighbours, and to about 0.03 electron. In our tests such counts followed large changes of a gradient, but not always those of about 10%.", "The gradients are those of the magnetic state, whose order, uneven filling of the orbitals or slight distortion can give a site a gradient or an asymmetry that the structure's symmetry forbids. Where it makes a site's atoms differ, the largest is given. Vzz runs from −8.35 to −7.23 at O2 and from +2.00 to +2.10 at Cr2. An NQR line leaves out the hyperfine field of that order, which would split it.", "Where the asymmetry is near 1, Vzz's sign and axis say little.", "The remaining notes are on the crystal's structure and ground state.", "The magnetic order is undecided, since the lowest states are too close to rank with confidence.", "The gap depends on the order: in r²SCAN+U and on the same k-points, another state, with opposed spins and no net moment, has a gap that is 0.51 eV wider."]}, "run_times": {"this_property": ["r²SCAN+U single point with electric field gradients (40 atoms, 96 k-points, spin-polarised): 1.8 min on 16 vCPUs (AMD EPYC).", "r²SCAN+U single point (40 atoms, 96 k-points, spin-polarised): 1.7 min on 16 vCPUs (AMD EPYC).", "Together these used 56 vCPU-minutes."]}}